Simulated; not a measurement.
{"material": "amorphous Sr₀.₇Nb₀.₃O₁.₄₅ on GaN", "family": "amorphous insulators on GaN and silicon carbide", "design": {"channel": "GaN", "host": "Sr", "guest": "Nb", "share": 0.3, "nitrogen": 0}, "what": "one periodic stack of amorphous Sr₀.₇Nb₀.₃O₁.₄₅ and GaN(0001), with two interfaces", "formula": "Ga120Nb12Sr28H18N120O67", "method": "Quenched from the melt with the learned potential PET-MAD, and partly relaxed in r²SCAN with the channel's inner planes held. The barriers use this stack's line-up, HSE06 edges for the channel, and dielectric-dependent PBE0 edges for the vibrating glass. The channel is two mirrored halves, whose backs are capped with hydrogen and face each other across a gap.", "check_against_measurements": {"summary": "Barriers for holes were compared with 18 photoemission values from three groups, mostly of simple oxides on GaN. A change of insulator within one group's values was 0.63 eV off, against 1.03 eV for predicting no change, but among the metal oxides alone it was hardly better than predicting no change. Barriers for electrons failed the same check (1.6 eV off, no better than no change), and oxynitrides, the interface's own dipole and the other properties are unchecked.", "properties": {"barrier for holes": {"bar": "missed, with an error in a change of 0.63 eV, where 0.5 was allowed and predicting no change gives 1.03", "least_change_taken_as_resolved": "0.65 eV"}}, "failed": {"barrier for electrons": "an error in a change of 1.63 eV, against a bar of 0.50 and 1.60 for predicting no change"}}, "known_limit": "Against 12 measured cases on GaN and SiC, ten of this method's conduction edges were within about 0.8 eV, as often high as low. MgO's was about 3 eV too low, and that of an oxide of Al and Ti 1.5 eV too high. So a change in the barrier for electrons between insulators was no better than predicting none.", "caveats": ["By our own rule, a cell is partly crystallised if its cations' strongest Bragg peak is over half a perfect crystal's. Glassy ones have 0.15 to 0.4 of it, and some lie between.", "The hybrid's gaps of these glasses can miss those of real films by about 2 eV either way. Silica's is 9.9 eV against a measured 8.9 (Afanas'ev and Stesmans, 2000), and MgO's barriers on GaN are 2.3 eV for holes and 0.1 for electrons, against a measured 1.2 and 2.8 (Supardan and colleagues, 2019)."], "quench_ps": 13.8, "partly_crystallised": false, "strongest_bragg_peak_of_the_cations": 0.352, "barriers_ev": {"electrons": 1.695, "holes": 0.62}, "r2scan_gap_at_one_k_point_ev": 2.164, "largest_force_left_ev_angstrom": 0.497, "structure_from_learned_potential": {"lattice_angstrom": [[9.567, 5.524, 0.0], [-9.567, 5.524, 0.0], [0.0, 0.0, 48.843]], "sites_fractional": [["Ga", 0.9929, 0.4916, 0.5758], ["Ga", 0.1712, 0.8368, 0.5755], ["Ga", 0.0085, 0.0022, 0.5749], ["Ga", 0.1716, 0.337, 0.5728], ["Ga", 0.3236, 0.6618, 0.5743], ["Ga", 0.3357, 0.1728, 0.5753], ["Ga", 0.5024, 0.5063, 0.5731], ["Ga", 0.67, 0.8328, 0.5746], ["Ga", 0.4981, 0.999, 0.5677], ["Ga", 0.667, 0.3323, 0.5796], ["Ga", 0.838, 0.6665, 0.5785], ["Ga", 0.8375, 0.1678, 0.5667], ["N", 0.16, 0.6627, 0.5616], ["N", 0.3367, 0.0068, 0.5604], ["N", 0.1688, 0.1686, 0.5605], ["N", 0.3345, 0.5034, 0.56], ["N", 0.4988, 0.831, 0.5619], ["N", 0.5044, 0.3375, 0.5625], ["N", 0.6741, 0.6709, 0.5615], ["N", 0.8366, 0.9991, 0.5619], ["N", 0.6684, 0.1667, 0.5615], ["N", 0.8281, 0.4959, 0.5627], ["N", 0.003, 0.8345, 0.5621], ["N", 0.0033, 0.3327, 0.5597], ["Ga", 0.1652, 0.666, 0.5218], ["Ga", 0.3311, 0.0007, 0.5205], ["Ga", 0.167, 0.1666, 0.5211], ["Ga", 0.3339, 0.5005, 0.5207], ["Ga", 0.4996, 0.8309, 0.5208], ["Ga", 0.501, 0.3337, 0.5223], ["Ga", 0.6689, 0.6665, 0.5217], ["Ga", 0.8342, 0.9977, 0.5207], ["Ga", 0.6665, 0.1691, 0.5201], ["Ga", 0.8321, 0.4999, 0.5228], ["Ga", 0.9996, 0.8322, 0.5222], ["Ga", 0.0028, 0.3361, 0.52], ["N", 0.0, 0.5, 0.5082], ["N", 0.1667, 0.8333, 0.5082], ["N", 0.0, 0.0, 0.5082], ["N", 0.1667, 0.3333, 0.5082], ["N", 0.3333, 0.6667, 0.5082], ["N", 0.3333, 0.1667, 0.5082], ["N", 0.5, 0.5, 0.5082], ["N", 0.6667, 0.8333, 0.5082], ["N", 0.5, 0.0, 0.5082], ["N", 0.6667, 0.3333, 0.5082], ["N", 0.8333, 0.6667, 0.5082], ["N", 0.8333, 0.1667, 0.5082], ["Ga", 0.0, 0.5, 0.4681], ["Ga", 0.1667, 0.8333, 0.4681], ["Ga", 0.0, 0.0, 0.4681], ["Ga", 0.1667, 0.3333, 0.4681], ["Ga", 0.3333, 0.6667, 0.4681], ["Ga", 0.3333, 0.1667, 0.4681], ["Ga", 0.5, 0.5, 0.4681], ["Ga", 0.6667, 0.8333, 0.4681], ["Ga", 0.5, 0.0, 0.4681], ["Ga", 0.6667, 0.3333, 0.4681], ["Ga", 0.8333, 0.6667, 0.4681], ["Ga", 0.8333, 0.1667, 0.4681], ["N", 0.1667, 0.6667, 0.455], ["N", 0.3333, 1.0, 0.455], ["N", 0.1667, 0.1667, 0.455], ["N", 0.3333, 0.5, 0.455], ["N", 0.5, 0.8333, 0.455], ["N", 0.5, 0.3333, 0.455], ["N", 0.6667, 0.6667, 0.455], ["N", 0.8333, 1.0, 0.455], ["N", 0.6667, 0.1667, 0.455], ["N", 0.8333, 0.5, 0.455], ["N", 0.0, 0.8333, 0.455], ["N", 1.0, 0.3333, 0.455], ["Ga", 0.1667, 0.6667, 0.4149], ["Ga", 0.3333, 1.0, 0.4149], ["Ga", 0.1667, 0.1667, 0.4149], ["Ga", 0.3333, 0.5, 0.4149], ["Ga", 0.5, 0.8333, 0.4149], ["Ga", 0.5, 0.3333, 0.4149], ["Ga", 0.6667, 0.6667, 0.4149], ["Ga", 0.8333, 1.0, 0.4149], ["Ga", 0.6667, 0.1667, 0.4149], ["Ga", 0.8333, 0.5, 0.4149], ["Ga", 0.0, 0.8333, 0.4149], ["Ga", 1.0, 0.3333, 0.4149], ["N", 0.0, 0.5, 0.4018], ["N", 0.1667, 0.8333, 0.4018], ["N", 0.0, 0.0, 0.4018], ["N", 0.1667, 0.3333, 0.4018], ["N", 0.3333, 0.6667, 0.4018], ["N", 0.3333, 0.1667, 0.4018], ["N", 0.5, 0.5, 0.4018], ["N", 0.6667, 0.8333, 0.4018], ["N", 0.5, 0.0, 0.4018], ["N", 0.6667, 0.3333, 0.4018], ["N", 0.8333, 0.6667, 0.4018], ["N", 0.8333, 0.1667, 0.4018], ["Ga", 0.0, 0.5, 0.3617], ["Ga", 0.1667, 0.8333, 0.3617], ["Ga", 0.0, 0.0, 0.3617], ["Ga", 0.1667, 0.3333, 0.3617], ["Ga", 0.3333, 0.6667, 0.3617], ["Ga", 0.3333, 0.1667, 0.3617], ["Ga", 0.5, 0.5, 0.3617], ["Ga", 0.6667, 0.8333, 0.3617], ["Ga", 0.5, 0.0, 0.3617], ["Ga", 0.6667, 0.3333, 0.3617], ["Ga", 0.8333, 0.6667, 0.3617], ["Ga", 0.8333, 0.1667, 0.3617], ["N", 0.1667, 0.6667, 0.3486], ["N", 0.3333, 1.0, 0.3486], ["N", 0.1667, 0.1667, 0.3486], ["N", 0.3333, 0.5, 0.3486], ["N", 0.5, 0.8333, 0.3486], ["N", 0.5, 0.3333, 0.3486], ["N", 0.6667, 0.6667, 0.3486], ["N", 0.8333, 1.0, 0.3486], ["N", 0.6667, 0.1667, 0.3486], ["N", 0.8333, 0.5, 0.3486], ["N", 0.0, 0.8333, 0.3486], ["N", 1.0, 0.3333, 0.3486], ["H", 0.3333, 1.0, 0.3278], ["H", 0.1667, 0.1667, 0.3278], ["H", 0.3333, 0.5, 0.3278], ["H", 0.5, 0.8333, 0.3278], ["H", 0.6667, 0.6667, 0.3278], ["H", 0.6667, 0.1667, 0.3278], ["H", 0.8333, 0.5, 0.3278], ["H", 0.0, 0.8333, 0.3278], ["H", 1.0, 0.3333, 0.3278], ["Ga", 0.9995, 0.5005, 0.0009], ["Ga", 0.169, 0.8338, 0.0084], ["Ga", 0.0085, 0.0062, 0.9966], ["Ga", 0.1655, 0.3356, 0.9994], ["Ga", 0.3376, 0.668, 0.0002], ["Ga", 0.3373, 0.1631, 0.9972], ["Ga", 0.4939, 0.4902, 0.998], ["Ga", 0.664, 0.8312, 0.9971], ["Ga", 0.502, 0.9963, 0.0005], ["Ga", 0.6716, 0.3316, 0.9987], ["Ga", 0.8366, 0.6676, 0.9966], ["Ga", 0.8307, 0.1665, 0.009], ["N", 0.1697, 0.6663, 0.0141], ["N", 0.3371, 0.9993, 0.0141], ["N", 0.1719, 0.1711, 0.0118], ["N", 0.3312, 0.4995, 0.0131], ["N", 0.502, 0.8303, 0.0136], ["N", 0.5025, 0.3279, 0.0123], ["N", 0.6665, 0.6647, 0.0107], ["N", 0.8355, 0.9986, 0.0116], ["N", 0.6633, 0.1632, 0.0151], ["N", 0.835, 0.5029, 0.0129], ["N", 0.0014, 0.8368, 0.0123], ["N", 0.9992, 0.3339, 0.0143], ["Ga", 0.1677, 0.6651, 0.0543], ["Ga", 0.336, 0.0028, 0.0541], ["Ga", 0.168, 0.1674, 0.052], ["Ga", 0.3339, 0.4999, 0.0528], ["Ga", 0.5007, 0.8328, 0.0531], ["Ga", 0.5002, 0.3327, 0.0521], ["Ga", 0.6661, 0.6656, 0.0514], ["Ga", 0.8333, 0.9966, 0.0531], ["Ga", 0.6642, 0.1669, 0.0546], ["Ga", 0.8327, 0.5006, 0.0526], ["Ga", 0.9972, 0.8332, 0.0532], ["Ga", 0.0024, 0.3353, 0.0544], ["N", 0.0, 0.5, 0.0663], ["N", 0.1667, 0.8333, 0.0663], ["N", 0.0, 0.0, 0.0663], ["N", 0.1667, 0.3333, 0.0663], ["N", 0.3333, 0.6667, 0.0663], ["N", 0.3333, 0.1667, 0.0663], ["N", 0.5, 0.5, 0.0663], ["N", 0.6667, 0.8333, 0.0663], ["N", 0.5, 0.0, 0.0663], ["N", 0.6667, 0.3333, 0.0663], ["N", 0.8333, 0.6667, 0.0663], ["N", 0.8333, 0.1667, 0.0663], ["Ga", 0.0, 0.5, 0.1063], ["Ga", 0.1667, 0.8333, 0.1063], ["Ga", 0.0, 0.0, 0.1063], ["Ga", 0.1667, 0.3333, 0.1063], ["Ga", 0.3333, 0.6667, 0.1063], ["Ga", 0.3333, 0.1667, 0.1063], ["Ga", 0.5, 0.5, 0.1063], ["Ga", 0.6667, 0.8333, 0.1063], ["Ga", 0.5, 0.0, 0.1063], ["Ga", 0.6667, 0.3333, 0.1063], ["Ga", 0.8333, 0.6667, 0.1063], ["Ga", 0.8333, 0.1667, 0.1063], ["N", 0.1667, 0.6667, 0.1195], ["N", 0.3333, 1.0, 0.1195], ["N", 0.1667, 0.1667, 0.1195], ["N", 0.3333, 0.5, 0.1195], ["N", 0.5, 0.8333, 0.1195], ["N", 0.5, 0.3333, 0.1195], ["N", 0.6667, 0.6667, 0.1195], ["N", 0.8333, 1.0, 0.1195], ["N", 0.6667, 0.1667, 0.1195], ["N", 0.8333, 0.5, 0.1195], ["N", 0.0, 0.8333, 0.1195], ["N", 1.0, 0.3333, 0.1195], ["Ga", 0.1667, 0.6667, 0.1595], ["Ga", 0.3333, 1.0, 0.1595], ["Ga", 0.1667, 0.1667, 0.1595], ["Ga", 0.3333, 0.5, 0.1595], ["Ga", 0.5, 0.8333, 0.1595], ["Ga", 0.5, 0.3333, 0.1595], ["Ga", 0.6667, 0.6667, 0.1595], ["Ga", 0.8333, 1.0, 0.1595], ["Ga", 0.6667, 0.1667, 0.1595], ["Ga", 0.8333, 0.5, 0.1595], ["Ga", 0.0, 0.8333, 0.1595], ["Ga", 1.0, 0.3333, 0.1595], ["N", 0.0, 0.5, 0.1726], ["N", 0.1667, 0.8333, 0.1726], ["N", 0.0, 0.0, 0.1726], ["N", 0.1667, 0.3333, 0.1726], ["N", 0.3333, 0.6667, 0.1726], ["N", 0.3333, 0.1667, 0.1726], ["N", 0.5, 0.5, 0.1726], ["N", 0.6667, 0.8333, 0.1726], ["N", 0.5, 0.0, 0.1726], ["N", 0.6667, 0.3333, 0.1726], ["N", 0.8333, 0.6667, 0.1726], ["N", 0.8333, 0.1667, 0.1726], ["Ga", 0.0, 0.5, 0.2127], ["Ga", 0.1667, 0.8333, 0.2127], ["Ga", 0.0, 0.0, 0.2127], ["Ga", 0.1667, 0.3333, 0.2127], ["Ga", 0.3333, 0.6667, 0.2127], ["Ga", 0.3333, 0.1667, 0.2127], ["Ga", 0.5, 0.5, 0.2127], ["Ga", 0.6667, 0.8333, 0.2127], ["Ga", 0.5, 0.0, 0.2127], ["Ga", 0.6667, 0.3333, 0.2127], ["Ga", 0.8333, 0.6667, 0.2127], ["Ga", 0.8333, 0.1667, 0.2127], ["N", 0.1667, 0.6667, 0.2258], ["N", 0.3333, 1.0, 0.2258], ["N", 0.1667, 0.1667, 0.2258], ["N", 0.3333, 0.5, 0.2258], ["N", 0.5, 0.8333, 0.2258], ["N", 0.5, 0.3333, 0.2258], ["N", 0.6667, 0.6667, 0.2258], ["N", 0.8333, 1.0, 0.2258], ["N", 0.6667, 0.1667, 0.2258], ["N", 0.8333, 0.5, 0.2258], ["N", 0.0, 0.8333, 0.2258], ["N", 1.0, 0.3333, 0.2258], ["H", 0.3333, 1.0, 0.2467], ["H", 0.1667, 0.1667, 0.2467], ["H", 0.3333, 0.5, 0.2467], ["H", 0.5, 0.8333, 0.2467], ["H", 0.6667, 0.6667, 0.2467], ["H", 0.6667, 0.1667, 0.2467], ["H", 0.8333, 0.5, 0.2467], ["H", 0.0, 0.8333, 0.2467], ["H", 1.0, 0.3333, 0.2467], ["O", 0.184, 0.3438, 0.6105], ["Sr", 0.2592, 0.2609, 0.9359], ["Sr", 0.3272, 0.7954, 0.7424], ["O", 0.503, 0.7189, 0.9111], ["Sr", 0.9688, 0.1026, 0.8151], ["O", 0.6039, 0.1219, 0.6792], ["O", 0.7633, 0.2946, 0.895], ["O", 0.3285, 0.5991, 0.7735], ["O", 0.8539, 0.6481, 0.8059], ["Sr", 0.8528, 0.0813, 0.9423], ["O", 0.8733, 0.2131, 0.7695], ["O", 0.4429, 0.9468, 0.8518], ["O", 0.4868, 0.8202, 0.707], ["O", 0.3467, 0.8705, 0.9195], ["Sr", 0.7485, 0.7496, 0.7772], ["Sr", 0.3463, 0.0213, 0.6433], ["O", 0.6033, 0.2684, 0.8477], ["Sr", 0.8721, 0.8525, 0.646], ["O", 0.7944, 0.4187, 0.7305], ["O", 0.051, 0.5866, 0.7917], ["O", 0.8602, 0.6774, 0.6152], ["Nb", 0.0475, 0.0526, 0.8802], ["O", 0.8757, 0.5251, 0.8637], ["Nb", 0.1869, 0.5257, 0.9409], ["Sr", 0.5364, 0.2224, 0.7196], ["O", 0.877, 0.9745, 0.8569], ["O", 0.8577, 0.6783, 0.9596], ["O", 0.6826, 0.9369, 0.7982], ["O", 0.5144, 0.6274, 0.6619], ["Nb", 0.7149, 0.0364, 0.7648], ["O", 0.0716, 0.6868, 0.7215], ["Sr", 0.3488, 0.1012, 0.8521], ["O", 0.6647, 0.8347, 0.6128], ["O", 0.0235, 0.0292, 0.6127], ["O", 0.1528, 0.1447, 0.8478], ["Sr", 0.6317, 0.7047, 0.7077], ["Nb", 0.1031, 0.8604, 0.7054], ["O", 0.9188, 0.4838, 0.6729], ["O", 0.2426, 0.4496, 0.9122], ["O", 0.6417, 0.4355, 0.6872], ["O", 0.7092, 0.3083, 0.9639], ["Sr", 0.8559, 0.4903, 0.9342], ["Nb", 0.0605, 0.767, 0.8008], ["O", 0.3212, 0.1818, 0.6122], ["Sr", 0.5307, 0.1684, 0.9325], ["O", 0.7444, 0.9174, 0.7432], ["Nb", 0.5761, 0.9394, 0.6785], ["Sr", 0.8261, 0.4112, 0.8146], ["O", 0.4688, 0.8612, 0.6468], ["O", 0.3223, 0.6494, 0.6121], ["O", 0.0187, 0.0241, 0.9598], ["Sr", 0.2396, 0.7577, 0.8755], ["Sr", 0.4117, 0.8149, 0.8124], ["O", 0.639, 0.2813, 0.6154], ["Sr", 0.8303, 0.2757, 0.6441], ["Nb", 0.4995, 0.8589, 0.9331], ["O", 0.6111, 0.4128, 0.9103], ["Sr", 0.1732, 0.4598, 0.811], ["O", 0.0595, 0.9848, 0.7222], ["Nb", 0.1562, 0.1977, 0.6326], ["Nb", 0.346, 0.4429, 0.7549], ["O", 0.6417, 0.0113, 0.9147], ["Sr", 0.638, 0.6326, 0.937], ["Sr", 0.0604, 0.6548, 0.6355], ["O", 0.2117, 0.428, 0.7288], ["O", 0.6314, 0.5386, 0.8623], ["Sr", 0.6844, 0.074, 0.8659], ["O", 0.2435, 0.875, 0.7828], ["O", 0.1089, 0.8713, 0.6671], ["O", 0.4574, 0.4559, 0.9622], ["O", 0.9877, 0.8677, 0.8941], ["O", 0.0238, 0.1887, 0.6574], ["O", 0.556, 0.0432, 0.7546], ["Sr", 0.2163, 0.0745, 0.7632], ["O", 0.5436, 0.5687, 0.7505], ["O", 0.5035, 0.5463, 0.6098], ["Sr", 0.4226, 0.5447, 0.8764], ["O", 0.9459, 0.2967, 0.8334], ["O", 0.5139, 0.9841, 0.9642], ["O", 0.3374, 0.6743, 0.9611], ["O", 0.2962, 0.6118, 0.8469], ["Sr", 0.0072, 0.3776, 0.8795], ["Sr", 0.1242, 0.902, 0.9361], ["O", 0.135, 0.3512, 0.9621], ["O", 0.2879, 0.2253, 0.6614], ["O", 0.0052, 0.1654, 0.9024], ["O", 0.095, 0.5748, 0.9138], ["O", 0.0378, 0.5217, 0.9646], ["O", 0.9685, 0.4417, 0.6111], ["O", 0.6575, 0.8439, 0.9595], ["O", 0.3247, 0.1153, 0.9614], ["O", 0.2938, 0.9669, 0.7148], ["O", 0.219, 0.8563, 0.6106], ["Nb", 0.6885, 0.4061, 0.8752], ["O", 0.3562, 0.2849, 0.7356], ["Sr", 0.857, 0.7363, 0.8538], ["Sr", 0.0191, 0.4595, 0.747], ["Sr", 0.1589, 0.2222, 0.7015], ["O", 0.8619, 0.7153, 0.6977], ["O", 0.7345, 0.9292, 0.6745], ["O", 0.2474, 0.314, 0.7842], ["Sr", 0.529, 0.3953, 0.6414], ["Nb", 0.4925, 0.6951, 0.6293], ["Nb", 0.8251, 0.5265, 0.699], ["O", 0.2358, 0.0988, 0.8972], ["O", 0.0095, 0.9077, 0.7889], ["O", 0.1164, 0.8134, 0.8367]]}, "structure_after_r2scan": {"lattice_angstrom": [[9.567, 5.524, 0.0], [-9.567, 5.524, 0.0], [0.0, 0.0, 48.843]], "sites_fractional": [["Ga", 0.993, 0.4926, 0.5763], ["Ga", 0.1705, 0.836, 0.5758], ["Ga", 0.0078, 0.0015, 0.575], ["Ga", 0.1713, 0.3366, 0.5729], ["Ga", 0.3236, 0.6615, 0.5744], ["Ga", 0.3348, 0.1723, 0.5755], ["Ga", 0.5019, 0.507, 0.5736], ["Ga", 0.6693, 0.8331, 0.5746], ["Ga", 0.4981, 0.9993, 0.5685], ["Ga", 0.6665, 0.3337, 0.5794], ["Ga", 0.8366, 0.6675, 0.5787], ["Ga", 0.8376, 0.1684, 0.5672], ["N", 0.1603, 0.663, 0.5616], ["N", 0.336, 0.0061, 0.5608], ["N", 0.168, 0.1683, 0.5605], ["N", 0.3342, 0.5029, 0.5601], ["N", 0.4986, 0.8313, 0.5619], ["N", 0.5033, 0.338, 0.5626], ["N", 0.673, 0.6712, 0.5614], ["N", 0.8362, 0.9994, 0.5619], ["N", 0.6683, 0.1672, 0.5616], ["N", 0.8286, 0.4974, 0.5627], ["N", 0.0026, 0.8342, 0.5622], ["N", 0.0033, 0.3337, 0.5601], ["Ga", 0.1651, 0.666, 0.522], ["Ga", 0.3311, 0.0007, 0.5209], ["Ga", 0.167, 0.1667, 0.5212], ["Ga", 0.3339, 0.5004, 0.5209], ["Ga", 0.4994, 0.8311, 0.521], ["Ga", 0.5008, 0.3341, 0.5225], ["Ga", 0.6688, 0.6665, 0.5219], ["Ga", 0.8343, 0.9979, 0.5209], ["Ga", 0.6664, 0.169, 0.5204], ["Ga", 0.8322, 0.5003, 0.5229], ["Ga", 0.9995, 0.8321, 0.5224], ["Ga", 0.0029, 0.3364, 0.5203], ["N", 0.0, 0.5, 0.5082], ["N", 0.1667, 0.8333, 0.5082], ["N", 0.0, 0.0, 0.5082], ["N", 0.1667, 0.3333, 0.5082], ["N", 0.3333, 0.6667, 0.5082], ["N", 0.3333, 0.1667, 0.5082], ["N", 0.5, 0.5, 0.5082], ["N", 0.6667, 0.8333, 0.5082], ["N", 0.5, 0.0, 0.5082], ["N", 0.6667, 0.3333, 0.5082], ["N", 0.8333, 0.6667, 0.5082], ["N", 0.8333, 0.1667, 0.5082], ["Ga", 0.0, 0.5, 0.4681], ["Ga", 0.1667, 0.8333, 0.4681], ["Ga", 0.0, 0.0, 0.4681], ["Ga", 0.1667, 0.3333, 0.4681], ["Ga", 0.3333, 0.6667, 0.4681], ["Ga", 0.3333, 0.1667, 0.4681], ["Ga", 0.5, 0.5, 0.4681], ["Ga", 0.6667, 0.8333, 0.4681], ["Ga", 0.5, 0.0, 0.4681], ["Ga", 0.6667, 0.3333, 0.4681], ["Ga", 0.8333, 0.6667, 0.4681], ["Ga", 0.8333, 0.1667, 0.4681], ["N", 0.1667, 0.6667, 0.455], ["N", 0.3333, 1.0, 0.455], ["N", 0.1667, 0.1667, 0.455], ["N", 0.3333, 0.5, 0.455], ["N", 0.5, 0.8333, 0.455], ["N", 0.5, 0.3333, 0.455], ["N", 0.6667, 0.6667, 0.455], ["N", 0.8333, 1.0, 0.455], ["N", 0.6667, 0.1667, 0.455], ["N", 0.8333, 0.5, 0.455], ["N", 0.0, 0.8333, 0.455], ["N", 1.0, 0.3333, 0.455], ["Ga", 0.1667, 0.6667, 0.4149], ["Ga", 0.3333, 1.0, 0.4149], ["Ga", 0.1667, 0.1667, 0.4149], ["Ga", 0.3333, 0.5, 0.4149], ["Ga", 0.5, 0.8333, 0.4149], ["Ga", 0.5, 0.3333, 0.4149], ["Ga", 0.6667, 0.6667, 0.4149], ["Ga", 0.8333, 1.0, 0.4149], ["Ga", 0.6667, 0.1667, 0.4149], ["Ga", 0.8333, 0.5, 0.4149], ["Ga", 0.0, 0.8333, 0.4149], ["Ga", 1.0, 0.3333, 0.4149], ["N", 0.0, 0.5, 0.4018], ["N", 0.1667, 0.8333, 0.4018], ["N", 0.0, 0.0, 0.4018], ["N", 0.1667, 0.3333, 0.4018], ["N", 0.3333, 0.6667, 0.4018], ["N", 0.3333, 0.1667, 0.4018], ["N", 0.5, 0.5, 0.4018], ["N", 0.6667, 0.8333, 0.4018], ["N", 0.5, 0.0, 0.4018], ["N", 0.6667, 0.3333, 0.4018], ["N", 0.8333, 0.6667, 0.4018], ["N", 0.8333, 0.1667, 0.4018], ["Ga", 0.0, 0.5, 0.3617], ["Ga", 0.1667, 0.8333, 0.3617], ["Ga", 0.0, 0.0, 0.3617], ["Ga", 0.1667, 0.3333, 0.3617], ["Ga", 0.3333, 0.6667, 0.3617], ["Ga", 0.3333, 0.1667, 0.3617], ["Ga", 0.5, 0.5, 0.3617], ["Ga", 0.6667, 0.8333, 0.3617], ["Ga", 0.5, 0.0, 0.3617], ["Ga", 0.6667, 0.3333, 0.3617], ["Ga", 0.8333, 0.6667, 0.3617], ["Ga", 0.8333, 0.1667, 0.3617], ["N", 0.1667, 0.6667, 0.3486], ["N", 0.3333, 1.0, 0.3486], ["N", 0.1667, 0.1667, 0.3486], ["N", 0.3333, 0.5, 0.3486], ["N", 0.5, 0.8333, 0.3486], ["N", 0.5, 0.3333, 0.3486], ["N", 0.6667, 0.6667, 0.3486], ["N", 0.8333, 1.0, 0.3486], ["N", 0.6667, 0.1667, 0.3486], ["N", 0.8333, 0.5, 0.3486], ["N", 0.0, 0.8333, 0.3486], ["N", 1.0, 0.3333, 0.3486], ["H", 0.3333, 1.0, 0.3278], ["H", 0.1667, 0.1667, 0.3278], ["H", 0.3333, 0.5, 0.3278], ["H", 0.5, 0.8333, 0.3278], ["H", 0.6667, 0.6667, 0.3278], ["H", 0.6667, 0.1667, 0.3278], ["H", 0.8333, 0.5, 0.3278], ["H", 0.0, 0.8333, 0.3278], ["H", 1.0, 0.3333, 0.3278], ["Ga", 0.0005, 0.4996, 1.0], ["Ga", 0.1687, 0.8346, 0.0076], ["Ga", 0.0067, 0.0088, 0.9981], ["Ga", 0.17, 0.3386, 0.9992], ["Ga", 0.3359, 0.6676, 0.0009], ["Ga", 0.3348, 0.1634, 0.9975], ["Ga", 0.499, 0.4955, 0.9972], ["Ga", 0.6605, 0.8289, 0.9971], ["Ga", 0.502, 0.9973, 0.0014], ["Ga", 0.6695, 0.3332, 0.9983], ["Ga", 0.836, 0.6695, 0.9962], ["Ga", 0.8311, 0.1676, 0.0081], ["N", 0.1673, 0.6659, 0.0139], ["N", 0.3367, 0.9999, 0.0142], ["N", 0.1719, 0.1727, 0.0125], ["N", 0.3355, 0.502, 0.0132], ["N", 0.5008, 0.8307, 0.0141], ["N", 0.5013, 0.3298, 0.0122], ["N", 0.6685, 0.6669, 0.0112], ["N", 0.8315, 0.998, 0.0119], ["N", 0.6646, 0.1662, 0.0148], ["N", 0.8365, 0.5038, 0.0123], ["N", 0.0013, 0.8375, 0.0124], ["N", 0.0009, 0.3338, 0.0137], ["Ga", 0.1671, 0.6651, 0.054], ["Ga", 0.3355, 0.0026, 0.0539], ["Ga", 0.1682, 0.168, 0.0522], ["Ga", 0.3348, 0.5001, 0.0527], ["Ga", 0.5008, 0.8326, 0.0532], ["Ga", 0.5001, 0.3333, 0.0519], ["Ga", 0.6664, 0.666, 0.0514], ["Ga", 0.8324, 0.9968, 0.053], ["Ga", 0.6646, 0.1674, 0.0543], ["Ga", 0.8329, 0.5008, 0.0521], ["Ga", 0.9972, 0.8331, 0.0531], ["Ga", 0.0025, 0.3352, 0.0539], ["N", 0.0, 0.5, 0.0663], ["N", 0.1667, 0.8333, 0.0663], ["N", 0.0, 0.0, 0.0663], ["N", 0.1667, 0.3333, 0.0663], ["N", 0.3333, 0.6667, 0.0663], ["N", 0.3333, 0.1667, 0.0663], ["N", 0.5, 0.5, 0.0663], ["N", 0.6667, 0.8333, 0.0663], ["N", 0.5, 0.0, 0.0663], ["N", 0.6667, 0.3333, 0.0663], ["N", 0.8333, 0.6667, 0.0663], ["N", 0.8333, 0.1667, 0.0663], ["Ga", 0.0, 0.5, 0.1063], ["Ga", 0.1667, 0.8333, 0.1063], ["Ga", 0.0, 0.0, 0.1063], ["Ga", 0.1667, 0.3333, 0.1063], ["Ga", 0.3333, 0.6667, 0.1063], ["Ga", 0.3333, 0.1667, 0.1063], ["Ga", 0.5, 0.5, 0.1063], ["Ga", 0.6667, 0.8333, 0.1063], ["Ga", 0.5, 0.0, 0.1063], ["Ga", 0.6667, 0.3333, 0.1063], ["Ga", 0.8333, 0.6667, 0.1063], ["Ga", 0.8333, 0.1667, 0.1063], ["N", 0.1667, 0.6667, 0.1195], ["N", 0.3333, 1.0, 0.1195], ["N", 0.1667, 0.1667, 0.1195], ["N", 0.3333, 0.5, 0.1195], ["N", 0.5, 0.8333, 0.1195], ["N", 0.5, 0.3333, 0.1195], ["N", 0.6667, 0.6667, 0.1195], ["N", 0.8333, 1.0, 0.1195], ["N", 0.6667, 0.1667, 0.1195], ["N", 0.8333, 0.5, 0.1195], ["N", 0.0, 0.8333, 0.1195], ["N", 1.0, 0.3333, 0.1195], ["Ga", 0.1667, 0.6667, 0.1595], ["Ga", 0.3333, 1.0, 0.1595], ["Ga", 0.1667, 0.1667, 0.1595], ["Ga", 0.3333, 0.5, 0.1595], ["Ga", 0.5, 0.8333, 0.1595], ["Ga", 0.5, 0.3333, 0.1595], ["Ga", 0.6667, 0.6667, 0.1595], ["Ga", 0.8333, 1.0, 0.1595], ["Ga", 0.6667, 0.1667, 0.1595], ["Ga", 0.8333, 0.5, 0.1595], ["Ga", 0.0, 0.8333, 0.1595], ["Ga", 1.0, 0.3333, 0.1595], ["N", 0.0, 0.5, 0.1726], ["N", 0.1667, 0.8333, 0.1726], ["N", 0.0, 0.0, 0.1726], ["N", 0.1667, 0.3333, 0.1726], ["N", 0.3333, 0.6667, 0.1726], ["N", 0.3333, 0.1667, 0.1726], ["N", 0.5, 0.5, 0.1726], ["N", 0.6667, 0.8333, 0.1726], ["N", 0.5, 0.0, 0.1726], ["N", 0.6667, 0.3333, 0.1726], ["N", 0.8333, 0.6667, 0.1726], ["N", 0.8333, 0.1667, 0.1726], ["Ga", 0.0, 0.5, 0.2127], ["Ga", 0.1667, 0.8333, 0.2127], ["Ga", 0.0, 0.0, 0.2127], ["Ga", 0.1667, 0.3333, 0.2127], ["Ga", 0.3333, 0.6667, 0.2127], ["Ga", 0.3333, 0.1667, 0.2127], ["Ga", 0.5, 0.5, 0.2127], ["Ga", 0.6667, 0.8333, 0.2127], ["Ga", 0.5, 0.0, 0.2127], ["Ga", 0.6667, 0.3333, 0.2127], ["Ga", 0.8333, 0.6667, 0.2127], ["Ga", 0.8333, 0.1667, 0.2127], ["N", 0.1667, 0.6667, 0.2258], ["N", 0.3333, 1.0, 0.2258], ["N", 0.1667, 0.1667, 0.2258], ["N", 0.3333, 0.5, 0.2258], ["N", 0.5, 0.8333, 0.2258], ["N", 0.5, 0.3333, 0.2258], ["N", 0.6667, 0.6667, 0.2258], ["N", 0.8333, 1.0, 0.2258], ["N", 0.6667, 0.1667, 0.2258], ["N", 0.8333, 0.5, 0.2258], ["N", 0.0, 0.8333, 0.2258], ["N", 1.0, 0.3333, 0.2258], ["H", 0.3333, 1.0, 0.2467], ["H", 0.1667, 0.1667, 0.2467], ["H", 0.3333, 0.5, 0.2467], ["H", 0.5, 0.8333, 0.2467], ["H", 0.6667, 0.6667, 0.2467], ["H", 0.6667, 0.1667, 0.2467], ["H", 0.8333, 0.5, 0.2467], ["H", 0.0, 0.8333, 0.2467], ["H", 1.0, 0.3333, 0.2467], ["O", 0.1815, 0.3426, 0.6104], ["Sr", 0.2928, 0.2841, 0.9346], ["Sr", 0.3146, 0.8068, 0.7435], ["O", 0.432, 0.6874, 0.9144], ["Sr", 0.9646, 0.1263, 0.8136], ["O", 0.5783, 0.1177, 0.6789], ["O", 0.7219, 0.2948, 0.896], ["O", 0.2786, 0.591, 0.7704], ["O", 0.8374, 0.6671, 0.8117], ["Sr", 0.8366, 0.0495, 0.9395], ["O", 0.8629, 0.2123, 0.7686], ["O", 0.443, 0.9778, 0.854], ["O", 0.4688, 0.8207, 0.707], ["O", 0.3379, 0.8878, 0.9226], ["Sr", 0.7256, 0.7576, 0.7821], ["Sr", 0.3364, 0.0189, 0.6442], ["O", 0.5646, 0.3184, 0.8458], ["Sr", 0.8606, 0.8561, 0.647], ["O", 0.7835, 0.4262, 0.7318], ["O", 0.0277, 0.6008, 0.795], ["O", 0.8525, 0.6793, 0.6155], ["Nb", 0.0129, 0.0724, 0.8804], ["O", 0.8455, 0.5244, 0.8669], ["Nb", 0.1907, 0.5308, 0.939], ["Sr", 0.518, 0.2249, 0.7202], ["O", 0.8648, 0.9786, 0.8532], ["O", 0.8569, 0.6833, 0.9591], ["O", 0.6617, 0.9486, 0.799], ["O", 0.517, 0.6378, 0.6624], ["Nb", 0.6989, 0.0415, 0.765], ["O", 0.0527, 0.6889, 0.7216], ["Sr", 0.3237, 0.1165, 0.8554], ["O", 0.663, 0.8387, 0.6127], ["O", 0.0204, 0.0248, 0.6126], ["O", 0.137, 0.182, 0.8504], ["Sr", 0.6191, 0.7095, 0.7104], ["Nb", 0.0832, 0.8616, 0.7056], ["O", 0.9043, 0.4824, 0.6737], ["O", 0.2032, 0.4251, 0.9099], ["O", 0.6299, 0.4376, 0.6886], ["O", 0.7005, 0.3141, 0.963], ["Sr", 0.8567, 0.4956, 0.9351], ["Nb", 0.0449, 0.7815, 0.8046], ["O", 0.3188, 0.1804, 0.6123], ["Sr", 0.5235, 0.1601, 0.9322], ["O", 0.7213, 0.9126, 0.7451], ["Nb", 0.5632, 0.9403, 0.6788], ["Sr", 0.8022, 0.43, 0.8177], ["O", 0.465, 0.8613, 0.6462], ["O", 0.3212, 0.6479, 0.6119], ["O", 0.0109, 0.0292, 0.9618], ["Sr", 0.2578, 0.7776, 0.878], ["Sr", 0.4037, 0.8458, 0.8146], ["O", 0.6385, 0.2854, 0.6152], ["Sr", 0.8231, 0.278, 0.6444], ["Nb", 0.4769, 0.8524, 0.9354], ["O", 0.5096, 0.347, 0.9064], ["Sr", 0.1575, 0.4785, 0.8124], ["O", 0.037, 0.9836, 0.7222], ["Nb", 0.1515, 0.1947, 0.6323], ["Nb", 0.3175, 0.4424, 0.7549], ["O", 0.6219, 0.9842, 0.9136], ["Sr", 0.6451, 0.6524, 0.9318], ["Sr", 0.0461, 0.6564, 0.6368], ["O", 0.187, 0.4205, 0.7273], ["O", 0.6378, 0.5811, 0.8801], ["Sr", 0.6891, 0.0771, 0.8676], ["O", 0.2266, 0.8835, 0.7856], ["O", 0.097, 0.8772, 0.6672], ["O", 0.4852, 0.4769, 0.9609], ["O", 0.919, 0.8976, 0.9022], ["O", 0.0151, 0.1838, 0.6562], ["O", 0.5424, 0.052, 0.7542], ["Sr", 0.1961, 0.0752, 0.763], ["O", 0.5153, 0.5751, 0.7536], ["O", 0.5049, 0.5492, 0.6102], ["Sr", 0.3934, 0.527, 0.8766], ["O", 0.9239, 0.3112, 0.8337], ["O", 0.519, 0.9887, 0.9652], ["O", 0.328, 0.6818, 0.9628], ["O", 0.3015, 0.6345, 0.8465], ["Sr", 0.9824, 0.3983, 0.8794], ["Sr", 0.1005, 0.9124, 0.9354], ["O", 0.1689, 0.3726, 0.9624], ["O", 0.2811, 0.2259, 0.6613], ["O", 0.9396, 0.173, 0.8972], ["O", 0.0982, 0.5926, 0.914], ["O", 0.0323, 0.5056, 0.9632], ["O", 0.9653, 0.4451, 0.6116], ["O", 0.643, 0.8327, 0.9596], ["O", 0.3173, 0.1168, 0.9618], ["O", 0.2722, 0.9708, 0.7164], ["O", 0.2122, 0.8521, 0.6112], ["Nb", 0.6496, 0.4072, 0.8782], ["O", 0.3374, 0.2887, 0.7363], ["Sr", 0.8509, 0.7482, 0.8602], ["Sr", 0.0121, 0.4685, 0.7491], ["Sr", 0.1432, 0.2207, 0.701], ["O", 0.8481, 0.718, 0.6971], ["O", 0.7281, 0.9417, 0.6764], ["O", 0.2195, 0.3189, 0.7846], ["Sr", 0.5262, 0.3957, 0.6421], ["Nb", 0.4915, 0.6986, 0.6294], ["Nb", 0.8145, 0.5296, 0.7], ["O", 0.1851, 0.0884, 0.8974], ["O", 0.9944, 0.9166, 0.7902], ["O", 0.1079, 0.8314, 0.8406]]}, "definitions": "The barrier for holes is the channel's valence edge less the insulator's, and that for electrons is the insulator's conduction edge less the channel's. By our own rule, the glass's valence edge passes over one filled level for every 20 anions, which in oxides usually puts it 0.2 to 0.7 eV under the highest, and with nitrogen can put it further. Its conduction edge passes over up to as many empty levels that are spread over fewer than ten atoms.", "run_times": ["r²SCAN and HSE06 on the channel's crystal (4 atoms): 11 s on 16 vCPUs (Intel Xeon).", "melt, quench and vibrations of the glass with PET-MAD, 6 runs (98 atoms): 1,514 to 1,613 s each on 4 vCPUs (AMD EPYC).", "r²SCAN relaxation of the glass in the DFT code, 6 runs (98 atoms): 319 to 792 s each on 16 vCPUs (AMD EPYC, Intel Xeon).", "levels of the glass in the DFT code, once with HSE06 and twice with dielectric-dependent PBE0, 6 runs (98 atoms): 214 to 408 s each on 16 vCPUs (AMD EPYC, Intel Xeon).", "melt and quench of the insulator on the channel with PET-MAD, 10 runs (275 atoms): 830 to 1,552 s each on 16 vCPUs (AMD EPYC, Intel Xeon).", "r²SCAN relaxation of the stack in the DFT code, 10 runs (365 atoms): 424 to 785 s each on 16 vCPUs (AMD EPYC, Intel Xeon)."]}